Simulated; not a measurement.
{"formula": "Rb2ZnF5", "space_group": "P4/mmm", "property": "band gap", "method": {"name": "HSE06, without phonons or spin–orbit coupling", "program": "dft", "known_error": "We have no test on such magnets, and in our tests on 44 magnetic insulators of 3d metals HSE06 missed the measured gap by 0.7 eV on average."}, "notes": ["Whether the gap is direct is judged in the zone of the magnetic cell, which is twice as large as the crystal's primitive cell and folds its bands.", "The remaining notes are on the crystal's structure and ground state.", "r²SCAN can choose the wrong magnetic order, or give one to a crystal that really has none."], "values": {"band_gap_eV": 1.68, "gap_type": "direct", "least_direct_gap_eV": 1.68, "sizes_of_the_largest_moments_within_atomic_spheres_μB": {"Zn": 0.3, "F": 0.18}}, "structure": {"cell": {"a": 5.988, "c": 4.095}, "sites": [["Rb", "2e", 0, 0.5, 0.5], ["Zn", "1a", 0, 0, 0], ["F", "1b", 0, 0, 0.5], ["F", "4j", 0.2219, 0.2219, 0]], "relaxed_in": "r²SCAN", "starting_structure": "a calculated one from the Alexandria database"}, "ground_state": {"method": "r²SCAN", "program": "dft", "energy_above_hull_meV_per_atom": 0, "band_gap_eV": 0.29, "magnetic_order": "antiferromagnetic"}, "run_times": {"this_property": ["HSE06 single point with band energies, 2 runs (16 atoms, 3×3×3 k-mesh, spin-polarised): 14 s (bands at 4 k-points) and 48 s (bands at 3 k-points) on 16 vCPUs."]}}